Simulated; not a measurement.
{"material": "amorphous SiO₂/largely crystalline HfO₂ with an oxide layer of 50% Ac and 50% Sn", "family": "dipole layers between amorphous silica and largely crystalline hafnia", "design": {"dopant": "Ac", "codopant": "Sn", "share": 50}, "added_cations_1e14_per_cm2": {"Ac": 3.63, "Sn": 3.63}, "method": "Learned potentials made this structure. NEP89 quenched the two films, and PET-MAD relaxed them, and then, with every mass set to 25 u, melted the middle of the stack at 5000 K, held it at 3200 K for 4.5 ps, cooled it to 1400 K in 9 ps and then to 100 K, and relaxed it. r²SCAN at 500 eV (PAW, Γ point, dipole correction) then relaxed it for up to 12 steps, towards 0.12 eV/Å. Atoms tagged 0 stayed where the potentials put them, and those tagged 2 moved as one body. The undoped stacks' and crystalline oxides' values were calculated beforehand in the DFT code, with the same PAW files. A threshold shift is the vacuum step of a blank, which is the same stack with a layer of HfO₂, less this stack's.", "check_against_measurements": "This method missed its check: for six elements, differences between mean shifts were 0.32 V off, where 0.25 was allowed and predicting no change gives 0.44. That supports a large change's direction, and not its size. The other quantities are unchecked. No measured shift was compared for Ac. No measured shift was compared for Sn.", "limits": "There is no silicon channel, gate metal or fixed charge, and the layer was put at the interface by hand. The potentials have no explicit long-range electrostatics. PET-MAD's energies favour large dipoles more than r²SCAN's do, so it probably exaggerates differences between layers. The slab's free faces can set its gap. The melt's height is fixed by an assumed volume for each oxide, which the added thickness mostly repeats.", "note": "This is one small glass. Its step scatters from glass to glass by 0.6 to 1.2 V, depending on the layer, so only the mean of many is a prediction. A state's shares are as the DFT code divides it among the atoms, and another division would give other shares.", "zero_of_the_shifts": "The blank only adds HfO₂ to HfO₂, which should shift nothing, yet its vacuum step lies 0.26 ± 0.05 V from that of the stack with no layer, for an unknown cause. So the zero of these shifts is unsure by about that much, and those from the blank were mostly more negative than the measured ones.", "threshold_shift_of_all_cells_V": {"mean": -0.503, "standard_error": 0.077, "cells": 111, "mean_from_the_stack_with_no_layer": -0.244}, "r2SCAN": {"vacuum_step_hafnia_less_silica_eV": -0.556, "slab_gap_eV": 0.719, "highest_filled_state_shares": {"O": 0.95, "Si": 0.0, "Hf": 0.05, "Sn": 0.0, "Ac": 0.01}, "lowest_empty_state_shares": {"O": 0.55, "Si": 0.02, "Hf": 0.01, "Sn": 0.42, "Ac": 0.0}, "threshold_shift_V": -0.988, "largest_force_left_eV_per_angstrom": 3.37, "dopants": {"Ac": {"effective_coordination_number": 5.55, "oxygen_bond_angstrom": 2.505, "share_of_its_oxygens_on_Si": 0.35, "share_of_its_oxygens_on_Hf": 0.65}, "Sn": {"effective_coordination_number": 4.91, "oxygen_bond_angstrom": 2.046, "share_of_its_oxygens_on_Si": 0.22, "share_of_its_oxygens_on_Hf": 0.67}}, "Si_O_Si_bridges": 43, "oxygens_on_one_Si": 10, "O_O_bonds": 0}, "structure_from_the_learned_potentials": {"cell_angstrom": [10.5, 10.5, 30.0], "elements": "O Si Si Si O O O Si O O O O O O O Si O O Si Si O O Si O O Si O O Si O Si O Si O Si O O O Si O O O O O Si Si O O O Si O O O O Si O O Si O O O O O Si O Si O Si Si Si O O O O O Hf O Hf O O Hf Hf Hf Hf Hf O O O Hf O O O O Hf O Hf O O O O O O O O O O O O O Hf O Hf Hf O Hf Hf O O O O Hf Hf O O O Hf O O Hf O Hf Hf Hf O O O Hf O O O O Hf O O Sn Ac Sn O O O O Sn O O Ac Sn O O O O O O Ac Ac O O", "tags": "1110101001101010110001001000111010000111111011110110101010000101001110101111211111112121212222212212122212221221222111112111222111222211221221211111111111111111111111", "positions_angstrom": [[0.731, 8.626, 10.16], [6.662, 9.662, 10.508], [3.807, 9.771, 14.351], [6.634, 8.382, 7.574], [8.715, 1.227, 15.06], [3.826, 2.789, 8.889], [7.826, 10.464, 11.219], [9.465, 2.589, 8.341], [0.504, 2.255, 7.878], [8.03, 7.361, 13.237], [2.301, 3.993, 10.79], [0.215, 10.23, 7.835], [6.484, 8.333, 11.464], [9.564, 5.928, 6.154], [9.389, 2.213, 9.895], [0.152, 10.073, 6.2], [1.543, 5.227, 13.064], [7.564, 3.452, 11.085], [8.408, 1.641, 5.905], [4.251, 2.934, 7.349], [5.741, 6.997, 7.576], [5.275, 0.008, 10.528], [5.97, 5.375, 7.496], [7.142, 5.053, 6.433], [6.742, 5.816, 11.375], [5.689, 0.572, 6.167], [8.088, 7.968, 7.03], [10.138, 7.206, 8.465], [1.314, 9.89, 10.897], [8.518, 8.396, 16.9], [6.451, 4.488, 10.536], [8.391, 1.663, 7.54], [3.638, 3.158, 10.465], [6.766, 9.087, 9.016], [2.854, 0.858, 6.212], [1.548, 0.157, 5.54], [4.211, 0.313, 5.497], [1.22, 0.759, 10.04], [10.361, 7.274, 10.044], [2.26, 9.376, 13.983], [4.973, 3.962, 10.922], [10.17, 9.153, 14.507], [4.643, 8.386, 14.563], [4.683, 4.481, 7.05], [7.59, 7.131, 11.733], [4.518, 7.112, 15.604], [10.17, 3.482, 14.741], [10.198, 4.049, 11.539], [3.076, 2.492, 6.287], [9.083, 2.918, 11.316], [0.818, 6.12, 10.604], [6.43, 4.784, 8.932], [8.896, 7.297, 10.748], [9.149, 4.119, 7.945], [9.824, 2.068, 14.182], [2.651, 0.53, 7.823], [5.517, 5.814, 15.246], [9.586, 7.378, 6.931], [9.504, 0.503, 5.506], [8.792, 3.213, 5.506], [6.974, 1.133, 5.316], [3.588, 1.807, 11.367], [6.045, 9.573, 6.661], [4.077, 0.279, 11.543], [5.433, 1.809, 7.203], [8.686, 4.574, 6.451], [0.394, 10.067, 12.2], [0.799, 10.0, 13.752], [1.125, 4.852, 11.58], [1.196, 0.878, 8.457], [1.458, 1.363, 17.244], [10.424, 8.464, 6.034], [0.444, 6.189, 17.667], [3.031, 6.588, 15.639], [1.544, 2.808, 20.987], [9.006, 6.806, 18.165], [10.222, 1.386, 22.869], [3.212, 4.2, 20.374], [6.286, 3.271, 15.191], [1.409, 5.334, 20.546], [4.942, 1.399, 19.464], [10.304, 4.102, 20.551], [10.145, 9.41, 20.588], [6.741, 9.182, 20.541], [6.722, 5.165, 24.257], [9.036, 5.452, 19.734], [4.974, 9.117, 24.622], [6.749, 2.196, 19.514], [4.974, 7.749, 23.151], [6.959, 7.679, 18.963], [3.218, 3.914, 22.671], [6.722, 6.633, 22.863], [10.226, 3.914, 22.674], [10.222, 5.163, 24.26], [3.22, 1.385, 22.866], [8.624, 1.676, 19.187], [4.969, 3.868, 24.622], [1.475, 9.114, 24.623], [3.14, 5.597, 18.713], [10.221, 6.633, 22.867], [4.987, 7.993, 20.871], [1.474, 3.867, 24.634], [1.471, 1.056, 24.684], [8.472, 1.06, 24.683], [4.961, 0.04, 20.989], [8.468, 6.312, 24.681], [6.729, 3.912, 22.674], [4.973, 1.058, 24.676], [4.715, 2.816, 20.973], [4.973, 2.499, 23.15], [6.73, 9.162, 22.668], [1.51, 1.488, 19.36], [1.471, 7.748, 23.149], [1.471, 6.31, 24.681], [8.473, 7.75, 23.149], [3.294, 1.887, 16.709], [8.507, 5.752, 16.576], [10.403, 8.257, 18.913], [3.21, 2.801, 18.819], [1.464, 8.007, 20.999], [10.222, 10.41, 24.254], [3.226, 9.444, 20.57], [1.465, 0.037, 20.856], [4.75, 5.484, 20.615], [3.224, 6.634, 22.867], [6.724, 10.414, 24.253], [10.224, 9.163, 22.667], [8.718, 2.829, 21.028], [4.794, 6.806, 19.037], [8.509, 8.085, 21.085], [1.471, 2.501, 23.158], [8.474, 2.503, 23.156], [3.221, 10.41, 24.253], [8.477, 3.868, 24.632], [3.156, 3.478, 15.561], [3.153, 8.126, 18.98], [3.221, 5.163, 24.258], [6.726, 1.385, 22.863], [3.193, 0.31, 19.016], [4.974, 6.31, 24.684], [8.476, 9.117, 24.624], [6.708, 9.116, 17.255], [3.221, 9.162, 22.666], [10.35, 2.89, 18.976], [4.607, 4.135, 14.107], [10.277, 10.081, 16.78], [1.566, 6.874, 19.206], [8.322, 0.045, 20.472], [5.161, 7.727, 16.995], [2.874, 9.733, 11.259], [0.651, 1.049, 14.292], [6.878, 4.709, 16.523], [5.212, 1.739, 17.344], [3.657, 0.301, 15.563], [7.881, 9.681, 13.495], [6.997, 1.631, 16.28], [9.188, 1.982, 12.652], [10.307, 0.362, 19.069], [7.864, 3.092, 17.361], [5.973, 10.052, 18.815], [8.109, 0.447, 17.576], [5.919, 5.234, 18.169], [1.166, 5.143, 15.436], [6.831, 4.437, 20.34], [4.547, 0.014, 13.084], [6.527, 10.269, 15.562]]}, "structure_after_r2SCAN": {"cell_angstrom": [10.5, 10.5, 30.0], "elements": "O Si Si Si O O O Si O O O O O O O Si O O Si Si O O Si O O Si O O Si O Si O Si O Si O O O Si O O O O O Si Si O O O Si O O O O Si O O Si O O O O O Si O Si O Si Si Si O O O O O Hf O Hf O O Hf Hf Hf Hf Hf O O O Hf O O O O Hf O Hf O O O O O O O O O O O O O Hf O Hf Hf O Hf Hf O O O O Hf Hf O O O Hf O O Hf O Hf Hf Hf O O O Hf O O O O Hf O O Sn Ac Sn O O O O Sn O O Ac Sn O O O O O O Ac Ac O O", "tags": "1110101001101010110001001000111010000111111011110110101010000101001110101111211111112121212222212212122212221221222111112111222111222211221221211111111111111111111111", "positions_angstrom": [[0.355, 8.685, 10.386], [6.5, 9.627, 10.495], [3.322, 10.245, 14.372], [6.634, 8.382, 7.574], [7.988, 1.422, 14.894], [3.826, 2.789, 8.889], [7.383, 10.629, 11.406], [9.465, 2.589, 8.341], [0.504, 2.255, 7.878], [8.212, 7.252, 13.175], [2.391, 4.042, 10.919], [0.215, 10.23, 7.835], [6.52, 8.31, 11.497], [9.564, 5.928, 6.154], [9.386, 2.28, 9.916], [0.152, 10.073, 6.2], [1.706, 5.346, 13.13], [7.678, 3.738, 11.017], [8.408, 1.641, 5.905], [4.251, 2.934, 7.349], [5.741, 6.997, 7.576], [4.976, -0.297, 10.479], [5.97, 5.375, 7.496], [7.142, 5.053, 6.433], [6.447, 5.874, 11.439], [5.689, 0.572, 6.167], [8.088, 7.968, 7.03], [10.138, 7.206, 8.465], [1.032, 9.978, 10.987], [7.885, 8.737, 16.942], [6.396, 4.547, 10.542], [8.391, 1.663, 7.54], [3.637, 3.128, 10.462], [6.766, 9.087, 9.016], [2.854, 0.858, 6.212], [1.548, 0.157, 5.54], [4.211, 0.313, 5.497], [1.142, 0.764, 10.029], [10.286, 7.214, 10.053], [1.782, 9.827, 14.049], [5.01, 3.828, 10.93], [9.731, 9.405, 14.494], [3.885, 8.736, 14.719], [4.683, 4.481, 7.05], [7.567, 7.033, 11.728], [3.891, 7.424, 15.655], [9.455, 3.779, 14.686], [10.339, 4.044, 11.662], [3.076, 2.492, 6.287], [9.097, 3.071, 11.297], [0.847, 6.158, 10.69], [6.43, 4.784, 8.932], [8.754, 7.011, 10.589], [9.149, 4.119, 7.945], [9.182, 2.317, 14.194], [2.651, 0.53, 7.823], [4.811, 6.221, 15.117], [9.586, 7.378, 6.931], [9.504, 0.503, 5.506], [8.792, 3.213, 5.506], [6.974, 1.133, 5.316], [3.505, 1.756, 11.27], [6.045, 9.573, 6.661], [3.853, 0.203, 11.511], [5.433, 1.809, 7.203], [8.686, 4.574, 6.451], [0.104, 10.445, 12.204], [0.294, 10.368, 13.793], [1.22, 4.903, 11.641], [1.196, 0.878, 8.457], [0.939, 1.55, 17.293], [10.424, 8.464, 6.034], [-0.241, 6.446, 17.646], [2.486, 6.65, 15.592], [0.913, 3.03, 21.026], [8.246, 7.095, 18.259], [9.59, 1.627, 22.941], [2.562, 4.402, 20.42], [4.905, 3.828, 15.202], [0.757, 5.539, 20.538], [4.36, 1.628, 19.51], [9.662, 4.287, 20.602], [9.549, 9.581, 20.672], [6.125, 9.39, 20.65], [6.09, 5.406, 24.329], [8.408, 5.661, 19.756], [4.341, 9.358, 24.694], [6.157, 2.605, 19.266], [4.341, 7.99, 23.223], [6.335, 7.929, 18.971], [2.586, 4.155, 22.743], [6.09, 6.873, 22.935], [9.593, 4.155, 22.746], [9.589, 5.404, 24.332], [2.588, 1.626, 22.938], [7.972, 1.774, 19.434], [4.337, 4.108, 24.694], [0.842, 9.354, 24.695], [2.492, 5.854, 18.737], [9.589, 6.874, 22.939], [4.346, 8.229, 20.89], [0.842, 4.108, 24.706], [0.839, 1.297, 24.756], [7.84, 1.301, 24.755], [4.384, 0.278, 21.056], [7.836, 6.552, 24.753], [6.097, 4.153, 22.746], [4.341, 1.299, 24.748], [4.129, 3.065, 20.988], [4.34, 2.74, 23.222], [6.097, 9.403, 22.74], [0.886, 1.674, 19.413], [0.839, 7.989, 23.22], [0.839, 6.551, 24.753], [7.84, 7.991, 23.221], [2.612, 2.35, 16.702], [7.758, 6.124, 16.567], [9.713, 8.363, 19.024], [2.567, 3.073, 18.826], [0.834, 8.221, 21.065], [9.59, 10.651, 24.326], [2.61, 9.681, 20.648], [0.837, 0.256, 20.923], [4.107, 5.739, 20.633], [2.592, 6.875, 22.939], [6.092, 10.654, 24.325], [9.592, 9.404, 22.739], [8.025, 3.064, 21.104], [4.117, 7.041, 19.052], [7.862, 8.288, 21.154], [0.839, 2.742, 23.23], [7.842, 2.744, 23.228], [2.589, 10.651, 24.325], [7.845, 4.109, 24.704], [1.916, 3.959, 15.716], [2.479, 8.373, 19.023], [2.589, 5.403, 24.33], [6.093, 1.625, 22.935], [2.618, 0.578, 19.163], [4.342, 6.551, 24.756], [7.843, 9.358, 24.696], [6.1, 9.454, 17.357], [2.589, 9.403, 22.738], [9.647, 3.01, 19.063], [3.242, 4.701, 14.539], [9.625, 10.469, 16.774], [0.896, 7.092, 19.23], [7.7, 0.264, 20.653], [4.47, 8.036, 17.038], [2.574, 9.72, 11.382], [0.031, 1.353, 14.426], [6.025, 5.141, 16.292], [4.513, 1.958, 17.376], [3.172, 0.986, 15.346], [7.292, 9.601, 13.636], [6.236, 1.909, 16.27], [8.897, 2.139, 12.589], [9.683, 0.499, 19.114], [7.15, 3.573, 16.663], [5.458, 10.359, 18.94], [7.47, 0.878, 17.571], [5.286, 5.553, 18.112], [-0.235, 5.794, 15.353], [6.201, 4.705, 20.406], [4.319, 0.08, 13.077], [5.831, 10.502, 15.623]]}, "run_times": ["melt and quench of 2 cells with the learned potential PET-MAD, 64 runs (166 atoms): 2,729 to 7,114 s each on 4 vCPUs (AMD EPYC, Intel Xeon).", "r²SCAN relaxation, 127 runs (166 atoms): 375 to 3,554 s each on 16 vCPUs (AMD EPYC, Intel Xeon).", "HSE06 single point, 3 runs (166 atoms): 745 to 1,917 s each on 16 vCPUs (AMD EPYC, Intel Xeon)."]}